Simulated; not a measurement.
{"formula": "Mg2Ge2As3P", "space_group": "C2", "property": "relaxed structure and formation energy", "method": {"name": "r²SCAN", "program": "dft", "known_error": "On compounds other than oxides and halides in our tests, it missed measured formation enthalpies by 0.06 eV per atom and volumes by 1.6% on average. Its competing phases and elements may have used one too. Put on one zero, their energies agreed within 0.13 meV per atom in nine of ten, but about one magnetic run in fifty ended in another state."}, "notes": ["A learned potential took the relaxation's first steps, and DFT finished it. No distortion of lower symmetry was looked for, except any that an order of spins or orbitals brings, so the crystal may be unstable against one.", "The hull is built from a list of measured and predicted phases of these elements, in the same method. Most of those were relaxed by a learned potential and then loosely by DFT, which in a few left the potential's cell as it was.", "A label such as As1 counts that element's sites, in the structure's order.", "The formation energy is relative to hcp Mg, diamond Ge, black As (not its usual form) and black P (measured enthalpies usually start from red P or else from white P, which lies higher).", "Our list of phases has no other structure of this formula, so none was compared.", "The gap in r²SCAN is typically 20 to 30% too narrow, by our tests."], "values": {"formation_energy_eV_per_atom": -0.368, "energy_above_hull_meV_per_atom": 12, "cohesive_energy_eV_per_atom": 3.26, "band_gap_eV": 1.46, "gap_is_direct": true, "least_direct_gap_eV": 1.46, "density_g_per_cm3": 3.89, "volume_Å3_per_atom": 23.97, "magnetic_order": "none", "dimensions_of_bonding": 3, "is_polar": true, "nearest_neighbours_Å": {"Ge–P": 2.34, "Ge–As": 2.43, "Mg–P": 2.55}, "neighbours": {"Mg": "1 P at 2.55 Å and 3 As (1 at 2.60, 1 at 2.61 and 1 at 2.62 Å) [MgPAs₃ tetrahedron, angles 104 to 118°]", "Ge": "1 P at 2.34 Å and 3 As (2 at 2.43 and 1 at 2.44 Å) [GePAs₃ tetrahedron]", "As1": "2 Ge at 2.44 Å and 2 Mg at 2.62 Å", "As2": "2 Ge at 2.43 Å and 2 Mg at 2.60 and 2.61 Å", "P": "2 Ge at 2.34 Å and 2 Mg at 2.55 Å"}, "shortest_distances_of_other_pairs_Å": {"Mg–Mg": 3.92, "Ge–Ge": 3.94, "Mg–Ge": 3.95}, "lowest_mixture_of_other_formulas": [{"formula": "GeAs", "space_group": "C2/m", "share_of_atoms": 0.5, "formation_energy_eV_per_atom": -0.061, "structure_is_from": "the Materials Project"}, {"formula": "Mg3As2", "space_group": "Ia-3", "share_of_atoms": 0.312, "formation_energy_eV_per_atom": -0.794, "structure_is_from": "the Materials Project"}, {"formula": "MgP4", "space_group": "P2_1/c", "share_of_atoms": 0.125, "formation_energy_eV_per_atom": -0.399, "structure_is_from": "the Materials Project"}, {"formula": "Mg3P2", "space_group": "Ia-3", "share_of_atoms": 0.062, "formation_energy_eV_per_atom": -0.824, "structure_is_from": "the Materials Project"}], "energy_above_that_mixture_meV_per_atom": 12}, "structure": {"cell": {"a": 12.411, "b": 5.931, "c": 5.892, "beta": 117.86}, "sites": [["Mg", "4c", 0.1209, 0, 0.8637], ["Ge", "4c", 0.1235, 0.488, 0.3786], ["As", "2a", 0, 0.7149, 0], ["As", "4c", 0.2501, 0.7412, 0.727], ["P", "2b", 0, 0.2741, 0.5]], "relaxed_in": "r²SCAN", "before_relaxation": {"source": "a calculated one from the Open Quantum Materials Database", "space_group": "C2", "cell": {"a": 12.522, "b": 5.994, "c": 5.949, "beta": 117.82}, "sites": [["Mg", "4c", 0.1206, 0, 0.8632], ["Ge", "4c", 0.1233, 0.4862, 0.3793], ["As", "2a", 0, 0.7156, 0], ["As", "4c", 0.2499, 0.7402, 0.7294], ["P", "2b", 0, 0.2705, 0.5]]}}, "notes_on_the_results": {"notes": ["Through its 3 As and 1 P, Mg shares corners with 4 Mg (Mg–P/As–Mg 100 to 104°) and 8 Ge. Through its 3 As and 1 P, Ge shares corners with 8 Mg and 4 Ge (Ge–P/As–Ge 113 to 114°).", "No moments survive from a start with parallel spins.", "The band gap is direct, at Γ."]}, "run_times": {"relaxation_and_ground_state": ["The learned potential PET-MAD, first guess at the structure, which DFT may not use (8 atoms): 9 s on 4 vCPUs (Intel Xeon).", "r²SCAN single point, 2 runs (8 atoms): 9 s (200 k-points) and 26 s (60 k-points, spin-polarised) on 4 vCPUs.", "r²SCAN relaxation (8 atoms, 60 k-points, 5 steps): 11 s on 4 vCPUs (Intel Xeon 6975P-C).", "r²SCAN single point with band energies, 2 runs (8 atoms, 60 k-points): 11 s (bands at 13 k-points) and 25 s (bands at 103 k-points) on 4 vCPUs (Intel Xeon 6975P-C).", "Together these used 6.1 vCPU-minutes."]}}